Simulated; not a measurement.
{"material": "LuRh4B4", "space_group": "P4_2/nmc (137)", "method": "Plane-wave PAW DFT in our DFT code, on a perfect, fully ordered crystal, which may really be disordered, or stable only at another pressure or temperature. The main method, r²SCAN, relaxed it at 0 K within its space group, and searched its primitive cell for a lower electronic or magnetic state. Its Fermi surface is in r²SCAN, PBEsol, LAK (the meta-GGA of Lebeda, Aschebrock and Kümmel), HSE06 and r²SCAN with spin–orbit coupling, all from that structure and any moments, with no further search. Spin–orbit coupling is left out unless it's named. The interpolated bands were cut into sheets at a row of energies, for a thermal mean at 295 K, and Chambers's formula was summed over the electrons' semiclassical orbits on them, without magnetic breakdown. Except in any section on phonons, the scattering isn't calculated. Every state is assumed to have either the same mean free path λ or the same relaxation time, whose size then cancels from the weak-field Hall coefficient. In r²SCAN, PBEsol, LAK, HSE06 and r²SCAN with spin–orbit coupling the sheets are the program's coarser ones, since the run with the usual ones failed. The Hall tensors for assumed scattering in r²SCAN, PBEsol, LAK, HSE06 and r²SCAN with spin–orbit coupling, at 295 K, and any bands' parts of them, come instead from further runs, in which our own code summed the weak-field limit of Chambers's formula over the sheets' triangles, with no orbits. Those sheets were cut at the usual accuracy, though in HSE06 without the program's optional refinement.", "definitions": "The Hall tensor R is that of E = (R B) × J, and is negative for electrons. Its mean is a third of its trace. The Hall density is 1/|eR|, from that mean, and counts the carriers only for a single round pocket. ρλ is the resistivity times an equal path, and its mean is that of the mean conductivity. The Hall mobility is the size of the mean R over the mean resistivity, so in an anisotropic metal it mixes directions. It's left out where the anisotropy is extreme, or puts it above the mobility for every choice of axes. The ballistic conductance is per area of the named plane. x lies along a, y in the plane of a and b, and z at right angles to both.", "tests": "Our tests, as shares of a Hall tensor's largest component (or of 0.5e-10 m³/C, if that is more), for assumed scattering: in the main method, finer meshes and sheets moved about 4,000 metals' tensors at 0 K by a median 0.3%, about one in 100 by over 10%, and the worst by 56%. Our own sum over the triangles stands in for the orbits where the usual sheets failed, where ρλ differs over tenfold between directions, or where the tensors at 0 and 295 K lie very far apart. In PBEsol, VASP with BoltzTraP2 repeated 131 cells of up to 8 atoms within a median 2.5% for equal paths and 5% for equal times, though a tenth were over about 20% off, and the worst 73%. The finer settings moved the mean transverse magnetoresistance at 100 T nm by a median 0.3% of itself and up to 20%, where it's over 0.001%. HSE06's k-mesh is twice as coarse as the others', and neither it nor the phonons' meshes were tested.", "lab_check": "Our Hall coefficients missed their lab check, which was fixed beforehand for equal paths. In 15 nonmagnetic compounds at room temperature, two of them silicides and none an aluminide, the main method's differed from the measured ones by a median 59%, with one sign wrong, and 5 of 14 elements' signs were wrong too. For equal times the compounds' differed by 57%, with no sign wrong. With the phonons' own scattering they differed by 39%, with no sign wrong, in the 14 that gave a value. Most of the measurements are of films or were read off figures, and three doubtful ones were left out. Other studies of three of our worst misses, which we looked for only afterwards, differ from those used by up to tenfold and lie nearer to ours, so these figures may overstate our errors up to twofold.", "doubts": ["Some of these results are doubtful; see the notes after them."], "with_the_phonons'_scattering": "Its phonons weren't calculated, so its stability is unchecked too.", "Hall_coefficient_at_295_K_for_assumed_scattering_1e-10_m3_C": {"r²SCAN": {"equal_mean_free_paths": {"field along a": -0.419, "field along c": -2.98, "mean": -1.27}, "equal_relaxation_times": {"field along a": -0.458, "field along c": -2.55, "mean": -1.16}}, "PBEsol": {"equal_mean_free_paths": {"field along a": -0.506, "field along c": -2.2, "mean": -1.07}, "equal_relaxation_times": {"field along a": -0.43, "field along c": -2.1, "mean": -0.987}}, "LAK": {"equal_mean_free_paths": {"field along a": -0.55, "field along c": -2.45, "mean": -1.18}, "equal_relaxation_times": {"field along a": -0.592, "field along c": -2.38, "mean": -1.19}}, "HSE06": {"equal_mean_free_paths": {"field along a": -0.71, "field along c": -3.0, "mean": -1.47}, "equal_relaxation_times": {"field along a": -1.14, "field along c": -2.96, "mean": -1.74}}, "r²SCAN with spin–orbit coupling": {"equal_mean_free_paths": {"field along a": -0.195, "field along c": -2.27, "mean": -0.887}, "equal_relaxation_times": {"field along a": -0.736, "field along c": -2.65, "mean": -1.37}}}, "its_mean_for_equal_paths": {"sign": "All 5 methods with a value have it negative, though they share that assumption.", "range_across_methods_1e-10_m3_C": 0.583, "as_percent_of_their_mean_size": 50.0}, "from_that_mean": {"r²SCAN": {"sign": "as of electrons", "Hall_density_1e22_per_cm3": 4.91, "Hall_density_per_atom": 0.562, "Hall_mobility_for_each_nm_of_path_cm2_V_s": 0.93}, "PBEsol": {"sign": "as of electrons", "Hall_density_1e22_per_cm3": 5.82, "Hall_density_per_atom": 0.667, "Hall_mobility_for_each_nm_of_path_cm2_V_s": 0.791}, "LAK": {"sign": "as of electrons", "Hall_density_1e22_per_cm3": 5.27, "Hall_density_per_atom": 0.604, "Hall_mobility_for_each_nm_of_path_cm2_V_s": 0.856}, "HSE06": {"sign": "as of electrons", "Hall_density_1e22_per_cm3": 4.24, "Hall_density_per_atom": 0.486, "Hall_mobility_for_each_nm_of_path_cm2_V_s": 1.04}, "r²SCAN with spin–orbit coupling": {"sign": "as of electrons", "Hall_density_1e22_per_cm3": 7.04, "Hall_density_per_atom": 0.806, "Hall_mobility_for_each_nm_of_path_cm2_V_s": 0.614}}, "by_band_in_r²SCAN_for_equal_paths": {"about": "The bands near the Fermi level, upwards in energy, but for those with next to no part. Two that a screw axis sticks together on a face of the zone count as one.", "bands": [{"percent_of_the_conductivity": 2.4, "part_of_the_mean_Hall_coefficient_1e-10_m3_C": 0.492}, {"percent_of_the_conductivity": 92.3, "part_of_the_mean_Hall_coefficient_1e-10_m3_C": -1.2}, {"percent_of_the_conductivity": 5.3, "part_of_the_mean_Hall_coefficient_1e-10_m3_C": -0.565}]}, "magnetoresistance": {"about": "The rise of the resistivity in a field, in % and to no finer than 0.001, for equal paths. It depends only on the field times the path. A mean is over fields and currents along x, y and z. These values have no lab check.", "transverse_mean": {"r²SCAN": {"100 T nm": 1.8, "1000 T nm": 37.0}, "PBEsol": {"100 T nm": 2.0, "1000 T nm": 40.0}, "LAK": {"100 T nm": 1.7, "1000 T nm": 36.0}, "HSE06": {"100 T nm": 1.6, "1000 T nm": 34.0}, "r²SCAN with spin–orbit coupling": {"100 T nm": 2.1, "1000 T nm": 46.0}}, "longitudinal_mean": {"r²SCAN": {"100 T nm": 0.92, "1000 T nm": 18.0}, "PBEsol": {"100 T nm": 0.96, "1000 T nm": 17.0}, "LAK": {"100 T nm": 0.92, "1000 T nm": 18.0}, "HSE06": {"100 T nm": 0.87, "1000 T nm": 18.0}, "r²SCAN with spin–orbit coupling": {"100 T nm": 0.77, "1000 T nm": 15.0}}, "in_r²SCAN_at_100_T_nm": {"field along x": {"current along x": 1.1, "current along y": 1.6, "current along z": 1.6}, "field along y": {"current along x": 1.6, "current along y": 1.1, "current along z": 1.6}, "field along z": {"current along x": 2.0, "current along y": 2.0, "current along z": 0.65}}}, "Fermi_surface": {"r²SCAN": {"rho_lambda_1e-16_ohm_m2": {"along a": 13.1, "along c": 15.1, "mean": 13.7}, "mean_speed_1e5_m_s": 4.01, "ballistic_conductance_1e15_S_m2": {"(001)": 0.466, "(100)": 0.551, "(110)": 0.529, "(101)": 0.568, "(111)": 0.557}}, "PBEsol": {"rho_lambda_1e-16_ohm_m2": {"along a": 12.7, "along c": 15.6, "mean": 13.6}, "mean_speed_1e5_m_s": 3.76, "ballistic_conductance_1e15_S_m2": {"(001)": 0.456, "(100)": 0.564, "(110)": 0.541, "(101)": 0.573, "(111)": 0.564}}, "LAK": {"rho_lambda_1e-16_ohm_m2": {"along a": 13.5, "along c": 14.6, "mean": 13.8}, "mean_speed_1e5_m_s": 4.05, "ballistic_conductance_1e15_S_m2": {"(001)": 0.478, "(100)": 0.535, "(110)": 0.518, "(101)": 0.561, "(111)": 0.55}}, "HSE06": {"rho_lambda_1e-16_ohm_m2": {"along a": 13.5, "along c": 15.3, "mean": 14.1}, "mean_speed_1e5_m_s": 4.67, "ballistic_conductance_1e15_S_m2": {"(001)": 0.459, "(100)": 0.53, "(110)": 0.514, "(101)": 0.548, "(111)": 0.543}}, "r²SCAN with spin–orbit coupling": {"rho_lambda_1e-16_ohm_m2": {"along a": 13.9, "along c": 15.8, "mean": 14.4}, "mean_speed_1e5_m_s": 3.84, "ballistic_conductance_1e15_S_m2": {"(001)": 0.443, "(100)": 0.52, "(110)": 0.498, "(101)": 0.538, "(111)": 0.526}}}, "at_0_K": {"Hall_coefficient_1e-10_m3_C": {"r²SCAN": {"equal_mean_free_paths": {"field along a": 0.48, "field along c": -4.6, "mean": -1.21}, "equal_relaxation_times": {"field along a": -0.287, "field along c": -2.94, "mean": -1.17}}}, "largest_change_of_a_component_with_finer_meshes_and_sheets_in_r²SCAN": {"equal_mean_free_paths": {"1e-10_m3_C": 0.007, "percent_of_the_largest_component": 0.2}, "equal_relaxation_times": {"1e-10_m3_C": 0.008, "percent_of_the_largest_component": 0.3}}}, "copper_calculated_likewise": {"Hall_coefficient_at_295_K_1e-10_m3_C": {"with_the_phonons'_scattering": {"r²SCAN": -0.399, "PBEsol": -0.389, "RPBE": -0.477}, "equal_mean_free_paths": {"r²SCAN": -0.357, "PBEsol": -0.358, "LAK": -0.35, "HSE06": -0.375}, "equal_relaxation_times": {"r²SCAN": -0.452, "PBEsol": -0.453, "LAK": -0.444, "HSE06": -0.472}}, "transverse_magnetoresistance_at_100_T_nm_percent": {"r²SCAN": 0.027, "PBEsol": 0.027, "LAK": 0.027, "HSE06": 0.028}}, "structure_in_r²SCAN": {"conventional_cell": {"lengths_A": [5.2892, 5.2892, 7.3701], "angles_deg": [90.0, 90.0, 90.0]}, "primitive_vectors_A": [[5.2892, 0.0, 0.0], [0.0, 5.2892, 0.0], [0.0, 0.0, 7.3701]], "fractional_sites": [["Lu", 0.0, 0.0, 0.5], ["Lu", 0.5, 0.5, 0.0], ["Rh", 0.5, 0.2514, 0.3532], ["Rh", 0.5, 0.7486, 0.3532], ["Rh", 0.2486, 0.0, 0.8532], ["Rh", 0.7514, 0.0, 0.8532], ["Rh", 0.0, 0.7514, 0.1468], ["Rh", 0.0, 0.2486, 0.1468], ["Rh", 0.2514, 0.5, 0.6468], ["Rh", 0.7486, 0.5, 0.6468], ["B", 0.5, 0.83, 0.6481], ["B", 0.5, 0.17, 0.6481], ["B", 0.67, 0.0, 0.1481], ["B", 0.33, 0.0, 0.1481], ["B", 0.0, 0.33, 0.8519], ["B", 0.0, 0.67, 0.8519], ["B", 0.83, 0.5, 0.3519], ["B", 0.17, 0.5, 0.3519]]}, "notes_on_the_results": {"doubts": ["In HSE06 the program warned of a possible lower state, with a gap or unpaired spins, though true metals can get that warning too. None was searched for."]}, "run_times": ["r²SCAN relaxation of the crystal, with a search for lower electronic states, in our DFT code (18 atoms): 112 s on 32 vCPUs (AMD EPYC).", "r²SCAN Fermi sheets at 295 K, with their orbits in a magnetic field, in our DFT code, in which at least one calculation stopped for want of memory: 207 s on 16 vCPUs (Intel Xeon).", "r²SCAN Fermi sheets at 295 K, with their orbits in a magnetic field, in our DFT code (18 atoms): 61 s on 16 vCPUs (Intel Xeon).", "r²SCAN Fermi sheets at 0 K, with their orbits in a magnetic field, in our DFT code, 2 runs (18 atoms): 49 to 119 s each on 16 vCPUs (AMD EPYC 9755, Intel Xeon).", "PBEsol Fermi sheets at 295 K, with their orbits in a magnetic field, in our DFT code, in which at least one calculation stopped for want of memory: 169 s on 16 vCPUs (AMD EPYC 9755).", "PBEsol Fermi sheets at 295 K, with their orbits in a magnetic field, in our DFT code (18 atoms): 58 s on 16 vCPUs (AMD EPYC).", "LAK Fermi sheets at 295 K, with their orbits in a magnetic field, in our DFT code, in which at least one calculation stopped for want of memory: 202 s on 16 vCPUs (AMD EPYC 9755).", "LAK Fermi sheets at 295 K, with their orbits in a magnetic field, in our DFT code (18 atoms): 27 s on 16 vCPUs (AMD EPYC 9R45).", "HSE06 Fermi sheets at 295 K, with their orbits in a magnetic field, in our DFT code, in which at least one calculation stopped for want of memory: 418 s on 16 vCPUs (Intel Xeon).", "HSE06 Fermi sheets at 295 K, with their orbits in a magnetic field, in our DFT code (18 atoms): 82 s on 16 vCPUs (AMD EPYC 9R45).", "r²SCAN with spin–orbit coupling Fermi sheets at 295 K, with their orbits in a magnetic field, in our DFT code, in which at least one calculation stopped for want of memory: 269 s on 16 vCPUs (AMD EPYC).", "r²SCAN with spin–orbit coupling Fermi sheets at 295 K, with their orbits in a magnetic field, in our DFT code (18 atoms): 117 s on 16 vCPUs (AMD EPYC).", "r²SCAN Fermi sheets at 295 K, for the sum over their triangles, in our DFT code (18 atoms): 831 s on 16 vCPUs (Intel Xeon).", "PBEsol Fermi sheets at 295 K, for the sum over their triangles, in our DFT code, 2 runs (18 atoms): 111 to 170 s each on 16 vCPUs (AMD EPYC, Intel Xeon).", "LAK Fermi sheets at 295 K, for the sum over their triangles, in our DFT code, 2 runs (18 atoms): 33 to 275 s each on 16 vCPUs (AMD EPYC, Intel Xeon).", "HSE06 Fermi sheets at 295 K, for the sum over their triangles, in our DFT code (18 atoms): 213 s on 16 vCPUs (AMD EPYC).", "r²SCAN with spin–orbit coupling Fermi sheets at 295 K, for the sum over their triangles, in our DFT code, 2 runs (18 atoms): 410 to 1,199 s each on 16 vCPUs (Intel Xeon)."]}